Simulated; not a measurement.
{"material": "amorphous Ho₀.₉Ga₀.₁O₁.₅ on 3C-SiC", "family": "amorphous insulators on silicon, germanium and other cubic channels", "design": {"channel": "3C-SiC", "host": "Ho", "guest": "Ga", "share": 0.1, "nitrogen": 0}, "what": "one periodic stack of amorphous Ho₀.₉Ga₀.₁O₁.₅ and 3C-SiC(001), with two interfaces", "formula": "Ga3Ho27C60O65Si70", "method": "A stack is periodic, with two abrupt interfaces on 3C-SiC(001), and has no native oxide, interlayer, hydrogen or fixed charge. Both of the channel's faces end in Si. The insulator has just enough extra anions to take the electrons of the faces' cut bonds. The insulator was melted and quenched between the faces by the learned potential PET-MAD, with every mass set to 25 u, under restraints that keep the channel whole, its back bonds free of anions, the anions apart and the film unpolarised. Then r²SCAN relaxed it for up to about eight steps at one k-point, with the channel's inner planes held, and lined up the two sides by the potentials at their atoms. The insulator's edges are medians over 6 cells of the glass alone, which PET-MAD quenched and r²SCAN relaxed. They are from PBE0 with 1/ε∞ of exact exchange, in one snapshot of PET-MAD's zero-point and 300 K vibrations. The channel's edges are HSE06's at r²SCAN's lattice, with the valence edge raised as spin–orbit coupling raises r²SCAN's. The code is our DFT code, but for the channel's lattice and spin–orbit shift and the glass's ε∞, which are VASP's.", "check_against_measurements": {"summary": "This method failed its check, against internal photoemission from one group on 12 channels and photoemission from seven groups on silicon. Between channels, a change in the insulator's conduction edge over the channel's valence edge was 0.68 eV off (root mean square), where 0.5 was allowed and predicting no change gives 0.70. A change of insulator was 0.69 eV off for electrons, against 0.64, and 0.87 for holes, against 0.92. Without silica, both were about twice as far off as predicting no change. Against internal photoemission, the conduction edges of insulators other than silica lay 0.5 eV too low on silicon, on average, and 0.5 eV too high on germanium. Barriers for holes were 0.7 eV too high on average, and Al₂O₃'s and HfO₂'s on silicon 0.9 to 2.3 eV too high. Nine of the alloy channels weren't compared, SiGe among them. The channel's gap, which the barrier for electrons subtracts, is unchecked, as are the density, the permittivity and the bonds.", "properties": {}}, "known_limit": "Where our DFT code holds a lanthanide's 4f shell in the core, it uses pslibrary's PAW files with an added f projector. That projector was set by agreement with VASP, so a repeat in VASP isn't wholly independent.", "caveats": ["The potential feels no long-range field, and it sets where the ions near the interface end up, and so the interface's dipole. Melting eight pairs again in r²SCAN moved their mean barriers by up to 0.7 eV, and the standard errors leave that out.", "A stack has a gap if r²SCAN gives it over 0.3 eV at its one k-point. The others are averaged in, and the mean is unsound if they are the majority.", "The learned potential treated Ho as Y. DFT has Ho with its 4f shell in the core, so the edges leave out any 4f levels.", "By our own rule, a cell is partly crystallised if its cations' strongest Bragg peak is over half a perfect crystal's. Glassy ones have 0.15 to 0.4 of it, and some lie between.", "The hybrid's gaps of these glasses can miss those of real films by about 2 eV either way. Silica's is 9.9 eV against a measured 8.9 (Afanas'ev and Stesmans, 2000)."], "this_stack": {"electron_barrier_ev": 2.96, "hole_barrier_ev": 0.335, "r2scan_gap_at_one_k_point_ev": 1.84}, "mean_of_all_stacks": {"electron_barrier_ev": 2.491, "hole_barrier_ev": 0.804, "percent_with_a_gap": 100.0}, "partly_crystallised": false, "strongest_bragg_peak_of_the_cations": 0.413, "mean_atom_of_the_channel_faces": {"bonds_to_insulator_anions": 2.0, "bonds_to_insulator_cations": 0.0, "bonds_along_the_face": 0.0, "share_with_under_four_bonds": 0.0}, "largest_force_left_ev_angstrom": 0.099, "quench_ps": 13.8, "structure_from_learned_potential": {"lattice_angstrom": [[8.708, 4.354, 0.0], [-4.354, 8.708, 0.0], [0.0, 0.0, 29.898]], "sites_fractional": [["Si", 0.9868, 0.9938, 0.4304], ["Si", 0.2705, 0.0913, 0.4407], ["Si", 0.1741, 0.391, 0.4436], ["Si", 0.5226, 0.5158, 0.4424], ["Si", 0.4298, 0.8142, 0.4414], ["Si", 0.7116, 0.9006, 0.4302], ["Si", 0.6226, 0.1977, 0.4402], ["Si", 0.899, 0.2984, 0.429], ["Si", 0.8005, 0.5987, 0.4286], ["Si", 0.076, 0.693, 0.4409], ["C", 0.2436, 0.2487, 0.4045], ["C", 0.3513, 0.9527, 0.4042], ["C", 0.4537, 0.6542, 0.4044], ["C", 0.5478, 0.3498, 0.4068], ["C", 0.6523, 0.0543, 0.3993], ["C", 0.7513, 0.7498, 0.3957], ["C", 0.8494, 0.4479, 0.3957], ["C", 0.9468, 0.1468, 0.3962], ["C", 0.0489, 0.8427, 0.3998], ["C", 0.1482, 0.5477, 0.4052], ["Si", 0.1011, 0.1998, 0.3632], ["Si", 0.202, 0.8973, 0.365], ["Si", 0.3, 0.6, 0.3672], ["Si", 0.3971, 0.2996, 0.3673], ["Si", 0.4979, 0.0032, 0.3646], ["Si", 0.5976, 0.7003, 0.3629], ["Si", 0.6953, 0.3983, 0.3633], ["Si", 0.7978, 0.1001, 0.3614], ["Si", 0.9023, 0.7988, 0.3616], ["Si", 0.0037, 0.5005, 0.3632], ["C", 0.15, 0.05, 0.3277], ["C", 0.45, 0.15, 0.3277], ["C", 0.35, 0.45, 0.3277], ["C", 0.65, 0.55, 0.3277], ["C", 0.55, 0.85, 0.3277], ["C", 0.85, 0.95, 0.3277], ["C", 0.75, 0.25, 0.3277], ["C", 0.05, 0.35, 0.3277], ["C", 0.95, 0.65, 0.3277], ["C", 0.25, 0.75, 0.3277], ["Si", 0.0, 0.0, 0.2913], ["Si", 0.3, 0.1, 0.2913], ["Si", 0.2, 0.4, 0.2913], ["Si", 0.5, 0.5, 0.2913], ["Si", 0.4, 0.8, 0.2913], ["Si", 0.7, 0.9, 0.2913], ["Si", 0.6, 0.2, 0.2913], ["Si", 0.9, 0.3, 0.2913], ["Si", 0.8, 0.6, 0.2913], ["Si", 0.1, 0.7, 0.2913], ["C", 0.25, 0.25, 0.2549], ["C", 0.35, 0.95, 0.2549], ["C", 0.45, 0.65, 0.2549], ["C", 0.55, 0.35, 0.2549], ["C", 0.65, 0.05, 0.2549], ["C", 0.75, 0.75, 0.2549], ["C", 0.85, 0.45, 0.2549], ["C", 0.95, 0.15, 0.2549], ["C", 0.05, 0.85, 0.2549], ["C", 0.15, 0.55, 0.2549], ["Si", 0.1, 0.2, 0.2184], ["Si", 0.2, 0.9, 0.2184], ["Si", 0.3, 0.6, 0.2184], ["Si", 0.4, 0.3, 0.2184], ["Si", 0.5, 1.0, 0.2184], ["Si", 0.6, 0.7, 0.2184], ["Si", 0.7, 0.4, 0.2184], ["Si", 0.8, 0.1, 0.2184], ["Si", 0.9, 0.8, 0.2184], ["Si", 1.0, 0.5, 0.2184], ["C", 0.15, 0.05, 0.182], ["C", 0.45, 0.15, 0.182], ["C", 0.35, 0.45, 0.182], ["C", 0.65, 0.55, 0.182], ["C", 0.55, 0.85, 0.182], ["C", 0.85, 0.95, 0.182], ["C", 0.75, 0.25, 0.182], ["C", 0.05, 0.35, 0.182], ["C", 0.95, 0.65, 0.182], ["C", 0.25, 0.75, 0.182], ["Si", 0.0, 0.0, 0.1456], ["Si", 0.3, 0.1, 0.1456], ["Si", 0.2, 0.4, 0.1456], ["Si", 0.5, 0.5, 0.1456], ["Si", 0.4, 0.8, 0.1456], ["Si", 0.7, 0.9, 0.1456], ["Si", 0.6, 0.2, 0.1456], ["Si", 0.9, 0.3, 0.1456], ["Si", 0.8, 0.6, 0.1456], ["Si", 0.1, 0.7, 0.1456], ["C", 0.25, 0.25, 0.1092], ["C", 0.35, 0.95, 0.1092], ["C", 0.45, 0.65, 0.1092], ["C", 0.55, 0.35, 0.1092], ["C", 0.65, 0.05, 0.1092], ["C", 0.75, 0.75, 0.1092], ["C", 0.85, 0.45, 0.1092], ["C", 0.95, 0.15, 0.1092], ["C", 0.05, 0.85, 0.1092], ["C", 0.15, 0.55, 0.1092], ["Si", 0.0972, 0.2016, 0.0746], ["Si", 0.1964, 0.9006, 0.0711], ["Si", 0.3027, 0.6023, 0.0715], ["Si", 0.4026, 0.2978, 0.075], ["Si", 0.4997, 0.9964, 0.0733], ["Si", 0.596, 0.6991, 0.0713], ["Si", 0.6988, 0.4003, 0.0739], ["Si", 0.8023, 0.0987, 0.0733], ["Si", 0.9042, 0.803, 0.0708], ["Si", 0.0002, 0.5045, 0.0734], ["C", 0.1438, 0.0578, 0.0368], ["C", 0.452, 0.1487, 0.0387], ["C", 0.356, 0.444, 0.0375], ["C", 0.6471, 0.5466, 0.0347], ["C", 0.5455, 0.8493, 0.033], ["C", 0.8548, 0.9543, 0.0332], ["C", 0.7503, 0.2502, 0.0387], ["C", 0.0474, 0.3529, 0.039], ["C", 0.9549, 0.6518, 0.0329], ["C", 0.2499, 0.7515, 0.0313], ["Si", 0.9957, 0.0365, 0.9946], ["Si", 0.2957, 0.1144, 0.0053], ["Si", 0.2034, 0.3867, 0.0063], ["Si", 0.5065, 0.4673, 0.9989], ["Si", 0.3894, 0.828, 0.9931], ["Si", 0.7025, 0.8967, 0.0002], ["Si", 0.6077, 0.1815, 0.0042], ["Si", 0.8934, 0.3172, 0.0038], ["Si", 0.798, 0.6045, 0.0007], ["Si", 0.1108, 0.6769, 0.9931], ["Ho", 0.5893, 0.4044, 0.8979], ["O", 0.0225, 0.3369, 0.4618], ["Ho", 0.5658, 0.1273, 0.8283], ["O", 0.3687, 0.4798, 0.5819], ["Ho", 0.4272, 0.9549, 0.5451], ["O", 0.1124, 0.729, 0.9422], ["Ho", 0.9769, 0.8008, 0.547], ["O", 0.8968, 0.5659, 0.6812], ["O", 0.5946, 0.9572, 0.7782], ["O", 0.7727, 0.2541, 0.4614], ["O", 0.6467, 0.5763, 0.6234], ["O", 0.6393, 0.6524, 0.7918], ["Ho", 0.3112, 0.3679, 0.8285], ["O", 0.0485, 0.9732, 0.9497], ["Ho", 0.0847, 0.7114, 0.6521], ["O", 0.1299, 0.7258, 0.4895], ["O", 0.6278, 0.0273, 0.5841], ["O", 0.8231, 0.0215, 0.706], ["Ho", 0.4189, 0.3121, 0.5274], ["O", 0.2404, 0.4077, 0.4918], ["Ho", 0.3286, 0.8949, 0.709], ["Ho", 0.0284, 0.3998, 0.7215], ["O", 0.6271, 0.3321, 0.5594], ["Ho", 0.1204, 0.6984, 0.806], ["O", 0.3251, 0.1241, 0.4903], ["O", 0.6788, 0.5522, 0.4616], ["Ho", 0.9698, 0.0788, 0.6488], ["Ga", 0.6426, 0.9834, 0.7183], ["O", 0.4875, 0.7517, 0.5705], ["O", 0.1625, 0.5172, 0.9756], ["O", 0.4901, 0.073, 0.6912], ["Ho", 0.1337, 0.107, 0.5396], ["O", 0.9561, 0.2151, 0.7698], ["O", 0.4566, 0.5323, 0.8563], ["O", 0.1631, 0.2054, 0.8461], ["O", 0.2094, 0.91, 0.5584], ["Ho", 0.2806, 0.5877, 0.9085], ["O", 0.2464, 0.0603, 0.7582], ["O", 0.1338, 0.4992, 0.853], ["O", 0.4583, 0.2552, 0.8772], ["O", 0.888, 0.4875, 0.7782], ["O", 0.1251, 0.2273, 0.683], ["O", 0.3617, 0.811, 0.489], ["Ho", 0.2822, 0.6556, 0.542], ["Ho", 0.333, 0.2455, 0.7238], ["O", 0.4847, 0.2778, 0.7824], ["O", 0.0424, 0.221, 0.5936], ["O", 0.2512, 0.2525, 0.9766], ["O", 0.6273, 0.8105, 0.6893], ["O", 0.9358, 0.1861, 0.974], ["Ho", 0.7546, 0.1556, 0.5379], ["O", 0.391, 0.9869, 0.8476], ["Ho", 0.0077, 0.0004, 0.7528], ["Ho", 0.778, 0.6924, 0.7347], ["O", 0.7487, 0.7488, 0.9741], ["O", 0.0918, 0.924, 0.8278], ["O", 0.1161, 0.041, 0.4607], ["O", 0.4617, 0.5207, 0.4925], ["O", 0.3894, 0.7711, 0.9429], ["O", 0.4089, 0.3403, 0.6623], ["O", 0.7732, 0.721, 0.5518], ["Ga", 0.7472, 0.4618, 0.6615], ["O", 0.5684, 0.3179, 0.9748], ["O", 0.6526, 0.0434, 0.9744], ["Ho", 0.6204, 0.5686, 0.5496], ["O", 0.8428, 0.4572, 0.9739], ["O", 0.5852, 0.8563, 0.4613], ["O", 0.3392, 0.9862, 0.9739], ["O", 0.6323, 0.4962, 0.7113], ["O", 0.2699, 0.7453, 0.8611], ["O", 0.7621, 0.2782, 0.6489], ["Ho", 0.2147, 0.9132, 0.9053], ["O", 0.176, 0.5092, 0.6717], ["O", 0.3093, 0.7506, 0.7669], ["O", 0.2128, 0.3963, 0.7634], ["Ho", 0.437, 0.5686, 0.6561], ["O", 0.9295, 0.0257, 0.5374], ["O", 0.1108, 0.9316, 0.6877], ["Ho", 0.6606, 0.4383, 0.7821], ["Ho", 0.4637, 0.7677, 0.817], ["O", 0.3525, 0.1726, 0.5799], ["O", 0.8489, 0.9465, 0.4583], ["Ho", 0.5534, 0.2039, 0.6294], ["O", 0.9161, 0.8649, 0.6199], ["O", 0.9679, 0.7765, 0.7581], ["O", 0.0987, 0.6432, 0.5831], ["O", 0.4694, 0.5294, 0.9513], ["O", 0.7324, 0.3117, 0.8461], ["O", 0.5718, 0.1467, 0.489], ["Ga", 0.2309, 0.0505, 0.8192], ["Ho", 0.2049, 0.3503, 0.6221], ["O", 0.9247, 0.643, 0.4598], ["Ho", 0.6941, 0.8171, 0.6144], ["Ho", 0.9679, 0.3311, 0.8284], ["O", 0.3151, 0.749, 0.6572]]}, "structure_after_r2scan": {"lattice_angstrom": [[8.708, 4.354, 0.0], [-4.354, 8.708, 0.0], [0.0, 0.0, 29.898]], "sites_fractional": [["Si", 0.9869, 0.9947, 0.4306], ["Si", 0.2717, 0.0911, 0.4414], ["Si", 0.1766, 0.3915, 0.4435], ["Si", 0.5233, 0.5142, 0.4432], ["Si", 0.429, 0.8127, 0.4421], ["Si", 0.7112, 0.9005, 0.43], ["Si", 0.6232, 0.1968, 0.4402], ["Si", 0.8997, 0.299, 0.4295], ["Si", 0.8015, 0.5993, 0.4287], ["Si", 0.0776, 0.6934, 0.4411], ["C", 0.2446, 0.2482, 0.4046], ["C", 0.3511, 0.9518, 0.4046], ["C", 0.4538, 0.6529, 0.4049], ["C", 0.5487, 0.3492, 0.4069], ["C", 0.6526, 0.0541, 0.399], ["C", 0.7516, 0.7498, 0.3955], ["C", 0.8498, 0.448, 0.3959], ["C", 0.9471, 0.1476, 0.3963], ["C", 0.0489, 0.8433, 0.4], ["C", 0.1488, 0.5481, 0.405], ["Si", 0.1015, 0.1998, 0.3637], ["Si", 0.202, 0.8974, 0.3655], ["Si", 0.3005, 0.5998, 0.3676], ["Si", 0.3975, 0.2994, 0.3677], ["Si", 0.4979, 0.0028, 0.365], ["Si", 0.5975, 0.7, 0.3634], ["Si", 0.6959, 0.3983, 0.3638], ["Si", 0.7984, 0.1005, 0.3616], ["Si", 0.9026, 0.7988, 0.362], ["Si", 0.0039, 0.5005, 0.3636], ["C", 0.15, 0.05, 0.3277], ["C", 0.45, 0.15, 0.3277], ["C", 0.35, 0.45, 0.3277], ["C", 0.65, 0.55, 0.3277], ["C", 0.55, 0.85, 0.3277], ["C", 0.85, 0.95, 0.3277], ["C", 0.75, 0.25, 0.3277], ["C", 0.05, 0.35, 0.3277], ["C", 0.95, 0.65, 0.3277], ["C", 0.25, 0.75, 0.3277], ["Si", 0.0, 0.0, 0.2913], ["Si", 0.3, 0.1, 0.2913], ["Si", 0.2, 0.4, 0.2913], ["Si", 0.5, 0.5, 0.2913], ["Si", 0.4, 0.8, 0.2913], ["Si", 0.7, 0.9, 0.2913], ["Si", 0.6, 0.2, 0.2913], ["Si", 0.9, 0.3, 0.2913], ["Si", 0.8, 0.6, 0.2913], ["Si", 0.1, 0.7, 0.2913], ["C", 0.25, 0.25, 0.2549], ["C", 0.35, 0.95, 0.2549], ["C", 0.45, 0.65, 0.2549], ["C", 0.55, 0.35, 0.2549], ["C", 0.65, 0.05, 0.2549], ["C", 0.75, 0.75, 0.2549], ["C", 0.85, 0.45, 0.2549], ["C", 0.95, 0.15, 0.2549], ["C", 0.05, 0.85, 0.2549], ["C", 0.15, 0.55, 0.2549], ["Si", 0.1, 0.2, 0.2184], ["Si", 0.2, 0.9, 0.2184], ["Si", 0.3, 0.6, 0.2184], ["Si", 0.4, 0.3, 0.2184], ["Si", 0.5, 1.0, 0.2184], ["Si", 0.6, 0.7, 0.2184], ["Si", 0.7, 0.4, 0.2184], ["Si", 0.8, 0.1, 0.2184], ["Si", 0.9, 0.8, 0.2184], ["Si", 1.0, 0.5, 0.2184], ["C", 0.15, 0.05, 0.182], ["C", 0.45, 0.15, 0.182], ["C", 0.35, 0.45, 0.182], ["C", 0.65, 0.55, 0.182], ["C", 0.55, 0.85, 0.182], ["C", 0.85, 0.95, 0.182], ["C", 0.75, 0.25, 0.182], ["C", 0.05, 0.35, 0.182], ["C", 0.95, 0.65, 0.182], ["C", 0.25, 0.75, 0.182], ["Si", 0.0, 0.0, 0.1456], ["Si", 0.3, 0.1, 0.1456], ["Si", 0.2, 0.4, 0.1456], ["Si", 0.5, 0.5, 0.1456], ["Si", 0.4, 0.8, 0.1456], ["Si", 0.7, 0.9, 0.1456], ["Si", 0.6, 0.2, 0.1456], ["Si", 0.9, 0.3, 0.1456], ["Si", 0.8, 0.6, 0.1456], ["Si", 0.1, 0.7, 0.1456], ["C", 0.25, 0.25, 0.1092], ["C", 0.35, 0.95, 0.1092], ["C", 0.45, 0.65, 0.1092], ["C", 0.55, 0.35, 0.1092], ["C", 0.65, 0.05, 0.1092], ["C", 0.75, 0.75, 0.1092], ["C", 0.85, 0.45, 0.1092], ["C", 0.95, 0.15, 0.1092], ["C", 0.05, 0.85, 0.1092], ["C", 0.15, 0.55, 0.1092], ["Si", 0.0974, 0.2014, 0.0743], ["Si", 0.1967, 0.9004, 0.0708], ["Si", 0.3027, 0.602, 0.071], ["Si", 0.4027, 0.2983, 0.0745], ["Si", 0.4995, 0.9965, 0.0731], ["Si", 0.5961, 0.6988, 0.0711], ["Si", 0.6987, 0.3999, 0.0735], ["Si", 0.8027, 0.0986, 0.073], ["Si", 0.9045, 0.8025, 0.0705], ["Si", 0.0009, 0.5043, 0.0729], ["C", 0.1444, 0.0573, 0.0369], ["C", 0.4518, 0.1485, 0.0387], ["C", 0.3565, 0.4442, 0.0371], ["C", 0.6471, 0.5463, 0.0347], ["C", 0.5457, 0.8492, 0.0335], ["C", 0.8551, 0.9537, 0.0336], ["C", 0.7503, 0.2498, 0.0389], ["C", 0.0481, 0.3526, 0.0387], ["C", 0.956, 0.6516, 0.0325], ["C", 0.2499, 0.7515, 0.0313], ["Si", 0.9966, 0.0342, 0.9948], ["Si", 0.296, 0.1135, 0.005], ["Si", 0.2039, 0.387, 0.0056], ["Si", 0.5077, 0.4671, 0.9981], ["Si", 0.3903, 0.8271, 0.9933], ["Si", 0.7026, 0.8962, 0.0006], ["Si", 0.6075, 0.1812, 0.0042], ["Si", 0.8936, 0.3155, 0.0036], ["Si", 0.7983, 0.6037, 0.0009], ["Si", 0.1124, 0.6773, 0.9918], ["Ho", 0.5938, 0.4019, 0.8973], ["O", 0.0247, 0.3386, 0.4615], ["Ho", 0.5732, 0.1303, 0.8277], ["O", 0.3693, 0.4697, 0.582], ["Ho", 0.4261, 0.9454, 0.5472], ["O", 0.117, 0.7276, 0.9405], ["Ho", 0.9803, 0.7964, 0.5487], ["O", 0.905, 0.562, 0.6816], ["O", 0.5988, 0.9592, 0.7782], ["O", 0.7732, 0.2532, 0.4616], ["O", 0.647, 0.572, 0.6244], ["O", 0.6469, 0.657, 0.7922], ["Ho", 0.3173, 0.3698, 0.8277], ["O", 0.0497, 0.9687, 0.9503], ["Ho", 0.0917, 0.7026, 0.6519], ["O", 0.1322, 0.7225, 0.4899], ["O", 0.6303, 0.0168, 0.5842], ["O", 0.8347, 0.0285, 0.707], ["Ho", 0.4216, 0.3052, 0.5283], ["O", 0.2456, 0.4078, 0.4913], ["Ho", 0.3318, 0.8934, 0.7092], ["Ho", 0.0368, 0.3933, 0.7212], ["O", 0.6292, 0.3232, 0.5596], ["Ho", 0.1327, 0.7045, 0.8078], ["O", 0.325, 0.1205, 0.4914], ["O", 0.6795, 0.5535, 0.4614], ["Ho", 0.9779, 0.0673, 0.6492], ["Ga", 0.6544, 0.9791, 0.7186], ["O", 0.4863, 0.74, 0.5712], ["O", 0.1646, 0.5173, 0.9747], ["O", 0.4979, 0.0635, 0.6909], ["Ho", 0.1344, 0.0993, 0.54], ["O", 0.972, 0.2158, 0.7702], ["O", 0.4655, 0.5282, 0.8557], ["O", 0.1701, 0.2113, 0.8454], ["O", 0.2109, 0.9076, 0.5601], ["Ho", 0.2902, 0.5883, 0.9078], ["O", 0.2513, 0.0573, 0.7586], ["O", 0.1441, 0.5044, 0.8515], ["O", 0.4635, 0.2552, 0.8765], ["O", 0.8906, 0.4847, 0.7772], ["O", 0.1326, 0.2186, 0.6841], ["O", 0.3644, 0.806, 0.4902], ["Ho", 0.2852, 0.6443, 0.5405], ["Ho", 0.3409, 0.2415, 0.7247], ["O", 0.489, 0.2773, 0.7824], ["O", 0.05, 0.2084, 0.595], ["O", 0.2513, 0.2516, 0.9766], ["O", 0.6547, 0.8076, 0.69], ["O", 0.9361, 0.1834, 0.9745], ["Ho", 0.7505, 0.1441, 0.5376], ["O", 0.4011, 0.991, 0.8469], ["Ho", 0.0172, 0.0016, 0.7522], ["Ho", 0.7928, 0.6846, 0.7364], ["O", 0.7489, 0.7487, 0.9748], ["O", 0.1053, 0.9253, 0.8334], ["O", 0.1164, 0.0413, 0.4608], ["O", 0.4668, 0.5146, 0.494], ["O", 0.393, 0.7684, 0.9438], ["O", 0.4151, 0.3312, 0.6626], ["O", 0.7788, 0.7104, 0.5536], ["Ga", 0.7502, 0.4593, 0.6632], ["O", 0.5687, 0.3167, 0.9747], ["O", 0.6529, 0.0425, 0.9752], ["Ho", 0.6241, 0.5611, 0.5511], ["O", 0.843, 0.456, 0.9744], ["O", 0.5847, 0.8569, 0.4609], ["O", 0.3397, 0.9848, 0.9739], ["O", 0.6414, 0.4931, 0.7136], ["O", 0.286, 0.7463, 0.8614], ["O", 0.7609, 0.2767, 0.6488], ["Ho", 0.2158, 0.9106, 0.9048], ["O", 0.1828, 0.4995, 0.6693], ["O", 0.3157, 0.7566, 0.768], ["O", 0.2212, 0.3944, 0.762], ["Ho", 0.431, 0.5584, 0.652], ["O", 0.9314, 0.0199, 0.537], ["O", 0.116, 0.9251, 0.6881], ["Ho", 0.6615, 0.4431, 0.7838], ["Ho", 0.4736, 0.7766, 0.8164], ["O", 0.358, 0.1656, 0.5809], ["O", 0.8478, 0.9481, 0.4578], ["Ho", 0.5598, 0.1958, 0.6301], ["O", 0.9212, 0.8583, 0.6202], ["O", 0.9745, 0.7816, 0.7623], ["O", 0.1069, 0.6439, 0.583], ["O", 0.4745, 0.5277, 0.9501], ["O", 0.7381, 0.3129, 0.8455], ["O", 0.5712, 0.1446, 0.4886], ["Ga", 0.239, 0.0544, 0.8201], ["Ho", 0.2128, 0.3318, 0.6231], ["O", 0.926, 0.6442, 0.4593], ["Ho", 0.7002, 0.808, 0.6155], ["Ho", 0.9741, 0.3359, 0.8272], ["O", 0.3182, 0.742, 0.6597]]}, "definitions": "The barrier for holes is the channel's valence edge less the insulator's, and that for electrons is the insulator's conduction edge less the channel's. By our own rule, the glass's valence edge passes over one filled level for every 20 anions, which in oxides usually puts it 0.2 to 0.7 eV under the highest, and with nitrogen can put it further. Its conduction edge passes over up to as many empty levels that are spread over fewer than ten atoms.", "run_times": ["r²SCAN and HSE06 on the channel's crystal in our DFT code (8 atoms): 9 s on 16 vCPUs (AMD EPYC).", "melt, quench and vibrations of the glass with PET-MAD, 6 runs (100 atoms): 1,534 to 1,810 s each on 4 vCPUs (AMD EPYC).", "r²SCAN relaxation of the glass in our DFT code, 6 runs (100 atoms): 187 to 495 s each on 16 vCPUs (AMD EPYC, Intel Xeon).", "levels of the glass in our DFT code, once with HSE06 and twice with dielectric-dependent PBE0, 6 runs (100 atoms): 275 to 605 s each on 16 vCPUs (AMD EPYC, Intel Xeon).", "melt and quench of the insulator on the channel with PET-MAD, 10 runs (225 atoms): 624 to 1,471 s each on 16 vCPUs (AMD EPYC, Intel Xeon).", "r²SCAN relaxation of the stack in our DFT code, 10 runs (225 atoms): 90 to 294 s each on 16 vCPUs (AMD EPYC, Intel Xeon)."]}